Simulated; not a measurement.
{"fragment": "SiHI", "formula": "SiHI", "face": "TiSi(210)", "about": "Part of a network of reactions for the thermal atomic layer deposition of TiSi on itself. The slab was cut from the crystal at rev-vdW-DF2's lattice (a = 6.520, b = 3.632, c = 4.994 Å), and is 8.2 Å thick, with its lowest 56% of atoms held and Si outermost. In rev-vdW-DF2 it had the lowest surface energy of 38 endings of 9 low-index faces that aren't polar, each in its smallest cell, at chemical potentials midway between those of the film's equilibria with its two neighbouring solids. In rev-vdW-DF2's tests of this slab with Cl, CO and an adatom, a finer k-mesh than the energies' moved an energy of adsorption by up to 0.005 eV (0.3%), a wider cell (where the site was the same) by 0.006 eV (0.4%), and more held layers by 0.03 eV (1.6%), where the percentages are of those energies' mean size.", "method": "Plane-wave PAW DFT. rev-vdW-DF2 made the structures and vibrations, from starts that learned potentials proposed, and r²SCAN+rVV10, optB88-vdW and RPBE are single points on those structures. optB88-vdW is close kin to rev-vdW-DF2, so their agreement shows little, and RPBE has no dispersion, so it binds large fragments too weakly. A star marks what is adsorbed. Each fragment is alone in its cell on a clean face, where a film that grows is crowded and rough. Energies are electronic, with no zero-point energy unless they say so. The slab is Ti32Si32, with its lowest 36 atoms held, in a cell of 0.97 nm² by 25 Å, with a dipole correction. Its k-mesh is 2×2 shifted for structures and 3×3 shifted for energies, which are extrapolated from a Gaussian smearing of 0.2 eV. Each energy had a search for lower electronic states. rev-vdW-DF2's also tested for a magnet, and the other methods have spin only where it found one. Free molecules and solids were relaxed in rev-vdW-DF2 too, in cells and meshes of their own, and each method has one cutoff for them and the slab. Atoms count as bonded within 1.22 times the sum of their covalent radii plus 0.1 Å, and hollows of different stacking aren't told apart. Wavenumbers are with the slab held still, so by the reduced mass the stretch of a bond to one of its atoms is too low, by up to about half where that atom is much the lighter.", "search": "The learned potential PET-MAD relaxed 40 starts, which were made by docking it at random sites. It then tried 16 changes to the lowest. Another learned potential relaxed 96 more starts. DFT relaxed 5 of the proposed structures.", "known_errors": ["Against 9 binding energies of H, O and small molecules on Ru, Rh and Ir, derived from measurements, the mean absolute error was 0.33 eV (29% of the mean size) in rev-vdW-DF2, 0.49 (43%) in r²SCAN+rVV10, 0.33 (29%) in optB88-vdW and 0.29 (25%) in RPBE. In rev-vdW-DF2, all of them were too strong. RPBE's error is mostly that of NH₃ and two alkanes, which it binds too weakly or not at all. In rev-vdW-DF2, 7 differences between them of over 0.2 eV (0.61 on average) were 25% off, and 100% had the right sign. So rev-vdW-DF2 missed our pass mark (0.2 eV and 25%, with differences under 50% off and 85% right in sign). Trends between faces are barely tested. No measured case had a halogen, a precursor or a large ligand, or was on Mo or a compound.", "A random 75 early fragments were searched again, about three times as hard and from another seed. In rev-vdW-DF2 that found a state over 0.1 eV lower (3% of a mean formation energy) in 6 of them, by at most 0.8 eV. The larger ones among them had had about 50 to 65 starts on PET-MAD, where later ones have 112."], "first_starts_that_became_something_else_on_PET-MAD": {"SiH* + I*": 11}, "formation_energy_eV": {"reaction": "SiH4(g) + HI(g) → SiHI* + 2 H2(g)", "rev-vdW-DF2": -1.88, "r²SCAN+rVV10": -1.78, "optB88-vdW": -1.78, "RPBE": -0.98, "range": "0.90 eV, 56% of their mean size (0.10 eV without RPBE)", "signs": "agree"}, "in_rev-vdW-DF2": {"bonded": "Si to 2 Si and 2 Ti; H to 1 Ti; I to 1 Ti", "bonds_to_the_slab_Å": {"Si1–Ti(s)": [2.56, 2.62], "Si1–Si(s)": [2.59, 2.89], "H2–Ti(s)": [1.96], "I3–Ti(s)": [2.84]}, "own_bonds_Å": {"Si1–H2": 1.58, "Si1–I3": 2.74}, "bader_charge_e": -0.58, "bader_charges_e": {"Si1": 0.48, "H2": -0.64, "I3": -0.42}, "work_function_eV": {"clean": 4.59, "with_it": 4.69}, "d_band_centre_of_the_bonded_atoms_when_clean_eV": 1.03, "largest_move_of_a_slab_atom_Å": 0.19, "wavenumbers_cm-1": "40 60 92 158 223 258 583 1016 1630", "poses_and_their_eV_above_it_on_the_structures_mesh": [["Si to 2 Si and 2 Ti; H to 1 Ti; I to 1 Ti", 0.0], ["Si to 1 Si and 2 Ti; I to 1 Ti", 0.13], ["Si to 2 Si and 2 Ti; H to 1 Ti; I to 1 Ti", 0.15], ["Si to 1 Si and 2 Ti; I to 1 Ti", 0.18], ["Si to 1 Si and 2 Ti; H to 1 Ti; I to 1 Ti", 0.21]], "structure_Å": "Si1 0.00 0.00 1.32; H2 1.57 -0.08 1.16; I3 0.13 -2.48 2.46; Si(s) -0.79 -1.23 -0.82; Ti(s) 1.54 0.00 -0.80; Ti(s) -1.40 1.34 -0.35; Si(s) 0.88 2.41 -0.02; Ti(s) 0.85 -3.08 -0.22"}, "run_times": ["a search for a fragment's poses with the learned potential PET-MAD (67 atoms): 100 s on 16 vCPUs (AMD EPYC).", "relaxations with a learned potential, and not DFT (67 atoms): 8 s on one shared H100.", "rev-vdW-DF2 relaxation of a slab, 6 runs (64 to 67 atoms): 39 to 108 s each on 16 vCPUs (AMD EPYC, Intel Xeon).", "rev-vdW-DF2 single point on a slab, with a search for lower electronic states, 3 runs (64 to 67 atoms): 60 to 462 s each on 16 vCPUs (AMD EPYC, Intel Xeon).", "r²SCAN+rVV10 single point on a slab, with a search for lower electronic states, 2 runs (64 to 67 atoms): 258 to 346 s each on 16 vCPUs (Intel Xeon).", "optB88-vdW single point on a slab, with a search for lower electronic states, 2 runs (64 to 67 atoms): 29 to 72 s each on 16 vCPUs (AMD EPYC, Intel Xeon).", "RPBE single point on a slab, with a search for lower electronic states, 2 runs (64 to 67 atoms): 23 to 32 s each on 16 vCPUs (AMD EPYC, Intel Xeon).", "rev-vdW-DF2 force constants of an adsorbate by finite differences in the DFT code (67 atoms): 162 s on 16 vCPUs (AMD EPYC)."]}